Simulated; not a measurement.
{"formula": "Sc(H2PO4)3", "space_group": "R3c", "property": "relaxed structure and formation energy", "method": {"name": "r²SCAN", "program": "dft", "known_error": "On oxides and halides in our tests, it missed measured formation enthalpies by 0.07 eV per atom and volumes by 1% on average. Its competing phases and elements may have used any of our builds. Put on one zero, their energies agreed within 0.13 meV per atom in nine of ten, but about one magnetic run in fifty ended in another state."}, "notes": ["The hull is built from a list of measured and predicted phases of these elements, in the same method. Most of those were relaxed by a learned potential and then loosely by DFT, which in a few left the potential's cell as it was.", "In our tests the cohesive energies of 22 transition metals missed by 0.4 eV per atom on average, and a compound carries its elements' errors in proportion.", "The formation energy leaves out zero-point energy, which matters with so much hydrogen.", "A label such as H1 counts that element's sites, in the structure's order.", "Our list of phases has no other structure of this formula, so none was compared.", "The gap in r²SCAN is typically 20 to 30% too narrow, by our tests."], "structure": {"cell": {"a": 8.3, "c": 26.02}, "sites": [["Sc", "6a", 0, 0, -0.0006], ["H", "18b", -0.0162, 0.4967, 0.019], ["H", "18b", 0.0526, 0.2615, 0.7622], ["P", "18b", 0.0105, 0.3314, 0.5836], ["O", "18b", 0.0327, 0.5022, 0.9498], ["O", "18b", 0.0541, 0.2285, 0.544], ["O", "18b", 0.1604, 0.4371, 0.622], ["O", "18b", 0.1798, 0.3813, 0.8889]], "relaxed_in": "r²SCAN", "before_relaxation": {"source": "a calculated one from the Materials Project", "space_group": "R3c", "cell": {"a": 8.316, "c": 26.638}, "sites": [["Sc", "6a", 0, 0, 0], ["H", "18b", 0.0433, 0.5088, 0.0235], ["H", "18b", 0.0512, 0.2542, 0.7569], ["P", "18b", 0.0165, 0.3361, 0.5836], ["O", "18b", 0.0525, 0.5074, 0.9458], ["O", "18b", 0.0602, 0.2299, 0.5455], ["O", "18b", 0.1619, 0.4339, 0.6232], ["O", "18b", 0.175, 0.3582, 0.8883]]}}, "values": {"formation_energy_eV_per_atom": -2.041, "energy_above_hull_meV_per_atom": 0, "cohesive_energy_eV_per_atom": 4.87, "band_gap_eV": 6.15, "gap_is_direct": true, "least_direct_gap_eV": 6.15, "density_g_per_cm3": 2.16, "volume_Å3_per_atom": 11.76, "magnetic_order": "none", "dimensions_of_bonding": 3, "is_polar": true, "nearest_neighbours_Å": {"H–O": 0.98, "P–O": 1.49, "Sc–O": 2.07}, "neighbours": {"Sc": "6 O at 2.07 Å [ScO₆ octahedron]", "H1 and H2": "1 O at 0.98 Å, facing 1 O at 1.82 to 1.84 Å (O–H···O 165 to 177°)", "P": "4 O (2 at 1.49 and 2 at 1.59 Å)", "O1 and O4": "1 H at 0.98 Å and 1 P at 1.59 Å", "O2 and O3": "1 P at 1.49 Å and 1 Sc at 2.07 Å (P–O–Sc 155°)"}, "lowest_mixture_of_other_formulas": [{"formula": "H3PO4", "space_group": "P2_1/c", "share_of_atoms": 0.727, "formation_energy_eV_per_atom": -1.61, "structure_is_from": "the Materials Project"}, {"formula": "ScPO4", "space_group": "I4_1/amd", "share_of_atoms": 0.273, "formation_energy_eV_per_atom": -3.164, "structure_is_from": "the Materials Project"}], "energy_above_that_mixture_meV_per_atom": -7}, "notes_on_the_results": {"notes": ["DFT reaches this structure both by itself and after a learned potential has taken the relaxation's first steps. No distortion of lower symmetry was looked for, except any that an order of spins or orbitals brings, so the crystal may be unstable against one.", "Through its 6 O, Sc shares corners with 6 P. Through its 4 O, P shares corners with 2 Sc.", "The formation energy is relative to hcp Sc (ferromagnetic in r²SCAN, unlike the real metal; the moments lower that metal by about 40 meV per Sc atom), H₂ molecules, black P (measured enthalpies usually start from red P or else from white P, which lies higher) and O₂ molecules.", "The relaxed crystal is itself among the listed phases, one from the Materials Project, and the Materials Project or the COD lists a sample in its space group.", "No moments survive from a start with parallel spins.", "The band gap is direct, at Γ."]}, "run_times": {"relaxation_and_ground_state": ["The learned potential PET-MAD, first guess at the structure, which DFT may not use (44 atoms): 14 s on 4 vCPUs (AMD EPYC).", "r²SCAN single point, 3 runs (44 atoms): from 13 s (25 k-points, spin-polarised) to 18 s (108 k-points) on 16 vCPUs (AMD EPYC), summing to 47 s.", "r²SCAN relaxation, 2 runs (44 atoms): 17 s (25 k-points, 6 steps) and 22 s (16 k-points, 7 steps) on 16 vCPUs (AMD EPYC).", "r²SCAN single point with band energies (44 atoms, 25 k-points, bands at 28 k-points): 25 s on 16 vCPUs (AMD EPYC).", "r²SCAN single point with band energies (44 atoms, 25 k-points, bands at 3 k-points): 24 s on 4 vCPUs (AMD EPYC).", "Together these used 32 vCPU-minutes."]}}